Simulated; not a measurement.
{"material": "Pnma Ru₂Si(100) on P4/mbm V₃B₂(100)", "family": "joints between two conductors", "design": {"substrate": "V3B2", "film": "Ru2Si", "fit": 1}, "method": "One abrupt interface between two stoichiometric slabs in vacuum, at 0 K, with the film strained to the substrate. Indices are on the axes of each space group's standard setting. Each crystal was relaxed beforehand in r²SCAN+rVV10 in VASP. The learned potential PET-MAD ranked its faces and endings, and with D3 chose the arrangement, and but for magnetic metals and some other magnets set the film's thinning and inner displacements and each slab's far face, which DFT holds as they are. r²SCAN+rVV10 in our DFT code (PAW, 480 eV, dipole correction) relaxed up to 6 Å on each side of the interface, and the same atoms of each slab alone, for up to three pairs of endings. The values are those of the pair with the highest work of separation less the cost of its two cuts, which is the potential's less what the bare slabs gain in DFT.", "check_against_measurements": {"summary": "The works were compared with published values for 30 pairs. The 6 pairs of solid elements, whose values rest on estimated surface energies, were 0.27 J/m² off (root mean square), but the 24 of a metal on a carbide, nitride or boride, mostly measured as liquid drops and then raised by 28% (the median by which the solid metals' calculated surface energies exceed their liquids' measured surface tensions), were 1.3 J/m² too high on average, and their differences hardly beat predicting none (1.15 against 1.26 J/m²). The work functions of 41 faces, nearly all of elements, were 0.31 eV off, and 0.11 eV too low on average. Works between other compounds, and the distance, are unchecked. About a fifth of the library was added after this comparison: most of its magnets, ordered alloys and semimetals, every crystal of over 24 atoms, and those with Pr, Nd or a noble gas.", "properties": {"work of separation": {"bar": "missed, with an error in a change of 1.18 J/m², against a bar of 0.45 and 1.44 for predicting no change", "least_change_taken_as_resolved": "1.45 J/m²"}, "contact potential": {"bar": "missed, with an error in a change of 0.41 eV, against a bar of 0.30 and 0.82 for predicting no change", "least_change_taken_as_resolved": "0.45 eV"}}}, "warnings": ["Nothing tests how far the two crystals would react in time, or whether this interface could be grown. Other faces, endings or oxygen contents can give very different values."], "caution": "Some of these results are doubtful; see the notes after them.", "substrate": {"formula": "V3B2", "space_group": "P4/mbm", "lattice_lengths_A": [5.698, 5.698, 3.003], "face": "(100)", "cells_in_the_ending": 1, "outer_planes_before_relaxing": "V, B at 0.6 Å, V at 1.0 Å, V at 1.8 Å", "on_the_relaxed_bare_face": "each element's outermost atom lies at a depth of 0.0 Å for V and 0.7 Å for B", "bare_work_function_eV": 3.62}, "film": {"formula": "Ru2Si", "space_group": "Pnma", "lattice_lengths_A": [5.26, 4.004, 7.383], "face": "(100)", "cells_in_the_ending": 1, "outer_planes_before_relaxing": "Ru₂, RuSi at 1.0 Å, RuSi at 1.7 Å, Ru₂ at 2.7 Å", "on_the_relaxed_bare_face": "each element's outermost atom lies at a depth of 0.0 Å for Ru and 1.4 Å for Si", "note": "The lattice lengths are the unstrained crystal's, and the bare levels the strained film's.", "bare_work_function_eV": 4.48}, "fit": "3 cells of Ru₂Si(100) on 5 of V₃B₂(100), with [01-1] along [012], in 85.5 Å² and 190 atoms; the film is strained by −1.4% and −2.1% in the plane and +2.5% along its normal", "values": {"work_of_separation_J_per_m2": 6.64, "shortest_distance_across_A": 2.07, "contact_potential_eV": 0.86}, "standard_errors": {}, "definitions": {"work_of_separation_J_per_m2": "The energy to part the interface into two relaxed slabs, with the film still strained.", "shortest_distance_across_A": "The shortest distance between an atom of the substrate and one of the film.", "contact_potential_eV": "The film's work function less the substrate's, on the bare faces that join."}, "search": ["the learned potential PET-MAD, with D3's dispersion, relaxed 126 placings of 9 pairs of endings, and has a work of separation of 6.88 J/m² for this one", "V₃B₂ ends, before relaxing and in one cell of its face, in V, B at 0.6 Å, V at 1.0 Å, V at 1.8 Å", "Ru₂Si ends, before relaxing and in one cell of its face, in Ru₂, RuSi at 1.0 Å, RuSi at 1.7 Å, Ru₂ at 2.7 Å"], "other_endings": ["in the same DFT with V₃B₂ ending in V, B at 0.4 Å, V at 1.0 Å, B at 1.6 Å, which ranks 0.48 J/m² behind: contact potential +0.28 eV and work of separation 6.25 J/m², with a bare work function of 4.21 eV for V₃B₂ and Ru–B nearest across (its joined cell's furthest atom, of Ru, moved 2.11 Å; less sure, for a rearranged joined cell and a rearranged bare slab)", "in the same DFT with V₃B₂ ending in B, V at 0.4 Å, V at 1.2 Å, B at 1.6 Å, which ranks 0.97 J/m² behind: contact potential −0.21 eV and work of separation 5.68 J/m², with a bare work function of 4.69 eV for V₃B₂ and Ru–B nearest across (its joined cell's furthest atom, of Ru, moved 1.63 Å; less sure, for a rearranged joined cell and a rearranged bare slab)"], "bonding": "shortest distance across 2.07 Å (Ru–B, the film's atom first); contacts within 1.17 times their covalent radii and 0.7 Å of both atoms' shortest: Ru–B 12.9 per nm² at 2.07–2.46 Å, Ru–V 31.6 per nm² at 2.17–3.13 Å, Si–V 8.2 per nm² at 2.52–3.04 Å", "structure": {"cell_A": [[-6.005, 5.698, 0.0], [-9.008, -5.698, 0.0], [0.0, 0.0, 38.4]], "symbols": "B V V B V B V V B V B V V B V B V V B V B V V B V B V V B V B V V B V B V V B V B V V B V B V V B V B V V B V B V V B V B V V B V B V V B V B V V B V B V V B V B V V B V B V V B V B V V B V B V V B V Ru Si Si Ru Ru Ru Ru Si Si Ru Ru Ru Ru Si Si Ru Ru Ru Ru Si Si Ru Ru Ru Ru Si Si Ru Ru Ru Ru Si Si Ru Ru Ru Ru Si Si Ru Ru Ru Ru Si Si Ru Ru Ru Ru Si Si Ru Ru Ru Ru Si Si Ru Ru Ru Ru Si Si Ru Ru Ru Ru Si Si Ru Ru Ru Ru Si Si Ru Ru Ru Ru Si Si Ru Ru Ru Ru Si Si Ru Ru Ru", "substrate_atoms": 100, "positions_from_the_learned_potential_A": [[-6.01, -3.43, 7.21], [-4.5, -1.95, 7.43], [-10.51, 0.98, 8.13], [-6.0, -0.68, 8.55], [-6.0, -2.85, 9.24], [-12.01, 0.64, 9.78], [-4.5, -1.0, 10.22], [-10.51, 1.83, 11.02], [-6.0, -2.21, 11.41], [-12.01, 0.0, 12.03], [-6.0, -3.48, 12.67], [-4.51, -1.83, 13.04], [-10.51, 1.01, 13.86], [-6.01, -0.64, 14.22], [-6.0, -2.87, 14.89], [-12.0, 0.64, 15.55], [-4.5, -1.0, 15.82], [-10.47, 1.82, 16.68], [-5.97, -2.26, 17.02], [-11.96, 0.11, 17.85], [-9.01, 2.27, 7.21], [-7.51, 3.75, 7.43], [-7.51, 0.98, 8.13], [-3.0, -0.68, 8.55], [-9.01, 2.85, 9.24], [-9.01, 0.64, 9.78], [-7.51, 4.7, 10.22], [-7.51, 1.83, 11.02], [-9.01, 3.49, 11.41], [-9.01, 0.0, 12.03], [-9.01, 2.22, 12.66], [-7.51, 3.87, 13.04], [-7.51, 1.0, 13.85], [-3.01, -0.62, 14.21], [-9.01, 2.83, 14.85], [-9.0, 0.62, 15.52], [-7.52, 4.73, 15.79], [-7.5, 1.81, 16.63], [-9.01, 3.48, 16.91], [-8.87, 0.04, 17.8], [-6.01, 2.27, 7.21], [-4.5, 3.75, 7.43], [-4.51, 0.98, 8.13], [-6.0, 5.02, 8.55], [-6.0, 2.85, 9.24], [-6.01, 0.64, 9.78], [-13.51, -1.0, 10.22], [-4.5, 1.83, 11.02], [-6.0, 3.49, 11.41], [-6.0, 0.0, 12.03], [-6.01, 2.22, 12.66], [-4.5, 3.87, 13.05], [-4.51, 1.02, 13.85], [-6.0, 5.08, 14.22], [-6.01, 2.84, 14.86], [-6.01, 0.62, 15.5], [-13.52, -0.97, 15.88], [-4.54, 1.86, 16.64], [-6.06, 3.52, 16.95], [-5.97, -0.12, 17.75], [-3.0, 2.27, 7.21], [-10.51, -1.95, 7.43], [-1.5, 0.98, 8.13], [-12.01, -0.68, 8.55], [-3.0, 2.85, 9.24], [-3.0, 0.64, 9.78], [-10.51, -1.0, 10.22], [-10.51, -3.87, 11.02], [-12.01, -2.21, 11.41], [-3.0, 0.0, 12.03], [-3.0, 2.23, 12.68], [-10.51, -1.83, 13.06], [-1.5, 1.03, 13.85], [-12.0, -0.63, 14.26], [-12.01, -2.83, 14.92], [-3.01, 0.66, 15.49], [-10.51, -0.99, 15.91], [-10.52, -3.82, 16.68], [-12.05, -2.13, 17.22], [-3.0, -0.02, 17.68], [-9.01, -3.43, 7.21], [-7.51, -1.95, 7.43], [-7.51, -4.72, 8.13], [-9.01, -0.68, 8.55], [-9.01, -2.85, 9.24], [-9.01, -5.06, 9.78], [-7.51, -1.0, 10.22], [-7.51, -3.87, 11.02], [-9.01, -2.21, 11.41], [-9.01, -5.69, 12.03], [-9.01, -3.48, 12.67], [-7.51, -1.84, 13.05], [-7.5, -4.68, 13.87], [-9.01, -0.64, 14.25], [-9.0, -2.85, 14.9], [-9.02, -5.04, 15.51], [-7.49, -1.03, 15.87], [-7.5, -3.88, 16.69], [-8.99, -2.2, 17.06], [-9.08, -5.59, 17.74], [-5.76, -1.09, 31.19], [-8.01, -0.48, 30.81], [-5.2, -3.28, 30.39], [-8.8, 1.77, 30.24], [-6.37, 1.11, 29.53], [-10.8, 0.27, 29.3], [-8.39, -0.38, 28.47], [-6.0, -1.02, 28.44], [-9.09, 1.84, 27.84], [-5.42, -3.22, 27.66], [-6.9, 1.25, 26.86], [-10.37, 0.16, 26.65], [-5.84, -1.07, 25.92], [-8.18, -0.43, 25.68], [-11.19, 2.42, 25.23], [-8.84, 1.78, 24.98], [-6.34, 1.12, 24.19], [-10.92, 0.42, 23.94], [-8.46, -0.32, 23.14], [-6.08, -0.97, 23.05], [-9.14, 1.87, 22.56], [-5.44, -3.16, 22.26], [-6.91, 1.23, 21.55], [-10.52, 0.18, 21.14], [-5.93, -1.06, 20.61], [-8.32, -0.43, 20.4], [-11.41, 2.15, 19.9], [-7.58, 3.74, 18.36], [-6.1, 1.66, 19.04], [-8.85, 1.68, 19.37], [-4.76, 2.71, 31.19], [-7.01, 3.32, 30.81], [-4.19, 0.52, 30.39], [-1.8, -0.13, 30.24], [-5.37, 4.91, 29.53], [-3.8, -1.63, 29.3], [-7.39, 3.42, 28.47], [-5.0, 2.77, 28.44], [-2.09, -0.06, 27.84], [-4.42, 0.58, 27.66], [-5.9, 5.05, 26.86], [-3.36, -1.74, 26.65], [-4.84, 2.73, 25.92], [-7.18, 3.37, 25.68], [-4.18, 0.52, 25.23], [-1.84, -0.12, 24.98], [-5.34, 4.92, 24.19], [-3.91, -1.62, 23.98], [-7.43, 3.45, 23.18], [-5.04, 2.78, 23.26], [-1.96, -0.04, 22.47], [-4.33, 0.55, 22.37], [-5.61, 5.04, 21.58], [-3.36, -1.72, 21.25], [-4.68, 2.7, 20.92], [-7.12, 3.39, 20.69], [-4.06, 0.25, 20.01], [-1.4, 0.08, 19.93], [-4.82, 3.95, 18.56], [-4.42, -1.91, 18.49], [-12.77, 0.81, 31.19], [-9.01, -4.28, 30.81], [-12.2, -1.38, 30.39], [-9.81, -2.03, 30.24], [-7.37, -2.69, 29.53], [-2.8, 2.17, 29.3], [-9.39, -4.18, 28.47], [-13.01, 0.87, 28.44], [-10.09, -1.95, 27.84], [-12.42, -1.32, 27.66], [-7.9, -2.55, 26.86], [-2.36, 2.06, 26.65], [-12.85, 0.83, 25.92], [-9.19, -4.23, 25.68], [-12.19, -1.38, 25.23], [-9.85, -2.02, 24.98], [-7.34, -2.68, 24.19], [-2.86, 2.14, 24.04], [-9.37, -4.19, 23.3], [-13.11, 0.94, 22.78], [-9.94, -1.97, 22.59], [-12.27, -1.36, 22.64], [-8.01, -2.65, 21.34], [-11.16, -3.49, 21.33], [-13.4, 0.84, 19.66], [-9.36, -3.58, 19.53], [-12.19, -1.25, 20.28], [-10.35, -1.67, 18.66], [-7.45, -2.07, 18.6], [-3.11, 2.03, 18.84]], "relaxed_positions_A": [[-6.01, -3.43, 7.21], [-4.5, -1.95, 7.43], [-10.51, 0.98, 8.13], [-6.0, -0.68, 8.55], [-6.0, -2.85, 9.24], [-12.01, 0.64, 9.78], [-4.5, -1.0, 10.22], [-10.51, 1.83, 11.02], [-6.0, -2.21, 11.41], [-12.01, 0.0, 12.03], [-6.0, -3.48, 12.67], [-4.51, -1.84, 13.04], [-10.51, 1.01, 13.87], [-6.0, -0.64, 14.23], [-6.0, -2.88, 14.89], [-12.0, 0.63, 15.58], [-4.5, -1.0, 15.83], [-10.48, 1.83, 16.68], [-5.97, -2.26, 17.0], [-11.96, 0.06, 17.89], [-9.01, 2.27, 7.21], [-7.51, 3.75, 7.43], [-7.51, 0.98, 8.13], [-3.0, -0.68, 8.55], [-9.01, 2.85, 9.24], [-9.01, 0.64, 9.78], [-7.51, 4.7, 10.22], [-7.51, 1.83, 11.02], [-9.01, 3.49, 11.41], [-9.01, 0.0, 12.03], [-9.01, 2.21, 12.66], [-7.51, 3.87, 13.04], [-7.51, 1.0, 13.84], [-3.01, -0.63, 14.22], [-9.01, 2.83, 14.85], [-8.99, 0.61, 15.52], [-7.52, 4.73, 15.82], [-7.51, 1.82, 16.62], [-9.03, 3.48, 16.93], [-8.79, 0.05, 17.78], [-6.01, 2.27, 7.21], [-4.5, 3.75, 7.43], [-4.51, 0.98, 8.13], [-6.0, 5.02, 8.55], [-6.0, 2.85, 9.24], [-6.01, 0.64, 9.78], [-13.51, -1.0, 10.22], [-4.5, 1.83, 11.02], [-6.0, 3.49, 11.41], [-6.0, 0.0, 12.03], [-6.01, 2.22, 12.66], [-4.5, 3.87, 13.05], [-4.5, 1.02, 13.85], [-6.0, 5.07, 14.24], [-6.01, 2.84, 14.87], [-6.0, 0.62, 15.51], [-13.51, -0.98, 15.89], [-4.54, 1.86, 16.66], [-6.09, 3.49, 16.98], [-5.95, -0.11, 17.78], [-3.0, 2.27, 7.21], [-10.51, -1.95, 7.43], [-1.5, 0.98, 8.13], [-12.01, -0.68, 8.55], [-3.0, 2.85, 9.24], [-3.0, 0.64, 9.78], [-10.51, -1.0, 10.22], [-10.51, -3.87, 11.02], [-12.01, -2.21, 11.41], [-3.0, 0.0, 12.03], [-3.0, 2.23, 12.68], [-10.51, -1.83, 13.06], [-1.5, 1.03, 13.86], [-12.0, -0.63, 14.28], [-12.01, -2.83, 14.92], [-3.01, 0.65, 15.51], [-10.5, -0.99, 15.94], [-10.5, -3.81, 16.68], [-12.04, -2.17, 17.19], [-3.0, 0.02, 17.72], [-9.01, -3.43, 7.21], [-7.51, -1.95, 7.43], [-7.51, -4.72, 8.13], [-9.01, -0.68, 8.55], [-9.01, -2.85, 9.24], [-9.01, -5.06, 9.78], [-7.51, -1.0, 10.22], [-7.51, -3.87, 11.02], [-9.01, -2.21, 11.41], [-9.01, -5.69, 12.03], [-9.01, -3.48, 12.67], [-7.51, -1.84, 13.05], [-7.5, -4.68, 13.88], [-9.01, -0.65, 14.26], [-9.0, -2.86, 14.91], [-9.01, -5.06, 15.53], [-7.48, -1.03, 15.87], [-7.53, -3.9, 16.73], [-8.98, -2.19, 17.07], [-9.07, -5.7, 17.75], [-5.82, -1.11, 31.25], [-8.06, -0.5, 30.87], [-5.25, -3.3, 30.45], [-8.86, 1.75, 30.3], [-6.43, 1.09, 29.59], [-10.86, 0.25, 29.36], [-8.45, -0.4, 28.53], [-6.06, -1.04, 28.5], [-9.15, 1.82, 27.91], [-5.47, -3.23, 27.72], [-6.96, 1.23, 26.92], [-10.42, 0.14, 26.72], [-5.89, -1.09, 25.99], [-8.24, -0.45, 25.74], [-11.24, 2.4, 25.29], [-8.9, 1.76, 25.05], [-6.4, 1.1, 24.25], [-10.99, 0.38, 24.01], [-8.52, -0.35, 23.2], [-6.13, -0.99, 23.13], [-9.21, 1.88, 22.65], [-5.49, -3.14, 22.29], [-7.0, 1.2, 21.58], [-10.59, 0.2, 21.22], [-6.0, -1.08, 20.65], [-8.41, -0.45, 20.46], [-11.46, 2.16, 19.93], [-7.63, 3.8, 18.43], [-6.3, 1.63, 19.03], [-9.02, 1.63, 19.36], [-4.82, 2.69, 31.25], [-7.06, 3.3, 30.87], [-4.25, 0.5, 30.45], [-1.85, -0.15, 30.3], [-5.43, 4.89, 29.59], [-3.85, -1.65, 29.36], [-7.45, 3.4, 28.53], [-5.05, 2.75, 28.5], [-2.14, -0.07, 27.91], [-4.47, 0.56, 27.72], [-5.95, 5.03, 26.92], [-3.42, -1.76, 26.72], [-4.89, 2.71, 25.99], [-7.24, 3.35, 25.74], [-4.24, 0.5, 25.29], [-1.89, -0.14, 25.05], [-5.4, 4.9, 24.25], [-3.94, -1.63, 24.05], [-7.48, 3.45, 23.22], [-5.11, 2.76, 23.25], [-2.07, -0.05, 22.56], [-4.42, 0.55, 22.41], [-5.64, 5.0, 21.65], [-3.39, -1.67, 21.24], [-4.72, 2.64, 20.86], [-7.17, 3.34, 20.74], [-4.19, 0.31, 20.02], [-1.25, 0.08, 20.04], [-4.77, 3.86, 18.53], [-4.44, -1.89, 18.5], [-12.82, 0.79, 31.25], [-9.06, -4.3, 30.87], [-12.26, -1.4, 30.45], [-9.86, -2.05, 30.3], [-7.43, -2.71, 29.59], [-2.85, 2.15, 29.36], [-9.45, -4.2, 28.53], [-13.06, 0.86, 28.5], [-10.15, -1.97, 27.91], [-12.48, -1.34, 27.72], [-7.96, -2.57, 26.92], [-2.42, 2.04, 26.72], [-12.9, 0.81, 25.99], [-9.24, -4.25, 25.74], [-12.24, -1.4, 25.29], [-9.9, -2.04, 25.05], [-7.4, -2.7, 24.25], [-2.92, 2.13, 24.11], [-9.43, -4.22, 23.34], [-13.16, 0.95, 22.84], [-9.99, -2.01, 22.62], [-12.32, -1.39, 22.68], [-8.14, -2.69, 21.27], [-11.22, -3.57, 21.38], [-13.41, 0.81, 19.7], [-9.34, -3.63, 19.17], [-12.2, -1.3, 20.33], [-10.27, -1.56, 18.78], [-7.4, -2.03, 18.57], [-2.96, 2.02, 18.86]], "largest_force_eV_per_A": 0.045}, "notes_on_the_results": {"warnings": ["The joined cell has rearranged, moving an atom of Ru in Ru₂Si by 2.7 Å, and another search could end elsewhere.", "Alone, the slab of Ru₂Si has rearranged, moving an atom of Ru by 2.8 Å. Its bare levels are that slab's, and the work is measured against it."]}, "run_times": ["structure search with the learned potential PET-MAD and D3 (190 atoms): 732 s on 16 vCPUs (Intel Xeon).", "r²SCAN+rVV10 relaxation of a slab in our DFT code, 7 runs (90 to 190 atoms): 38 to 604 s each on 16 vCPUs (AMD EPYC, Intel Xeon).", "r²SCAN+rVV10 single point of a slab in our DFT code, 3 runs (190 atoms): 243 to 450 s each on 60 vCPUs (AMD EPYC, Intel Xeon).", "r²SCAN+rVV10 single point of a slab in our DFT code, 4 runs (90 to 100 atoms): 47 to 113 s each on 16 vCPUs (AMD EPYC)."]}